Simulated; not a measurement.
{"formula": "Tl2Sn2S3", "space_group": "C2/c", "property": "surface energy and band edges", "of": {"face": "(1 0 0)", "termination": "half a plane of S, with TlSn at 1.63 Å beneath it as cut"}, "method": {"name": "r²SCAN+rVV10 on a slab, with HSE06 for the band edges that are marked so", "program": "dft", "known_error": "In our tests on ten faces, ionisation energies were on average 0.4 eV off in HSE06 and 0.8 in r²SCAN, and up to 1.1 and 1.7 too low (MgO), and seven faces' affinities 0.3 and 0.4 eV off on average, and up to 0.9 and 1.2; the surface energy is untested."}, "notes": ["The cut leaves half of one plane on each side, and a face that ends in a whole plane can have very different values.", "The cut breaks 3.6 Sn–S (2.59 Å) and 3.6 Tl–S (3.24 Å) bonds per nm², besides 3.6 Sn–S (3.04 Å) and 3.6 Tl–Tl (3.71 Å) contacts, for the two new faces together.", "The slab is bare and stoichiometric. A learned potential (PET-OMat) chose its cut and starting positions, from which r²SCAN+rVV10 relaxed it, with its middle held. A reconstruction may have been missed.", "The remaining notes are on the crystal's structure and ground state.", "Without spin–orbit coupling, a narrow gap in r²SCAN+rVV10 of a compound of Sb, Te, Hg or Tl can be too wide as well as too narrow."], "values": {"surface_energy_J_per_m2": 0.41, "ionisation_energy_eV": 5.09, "electron_affinity_eV": 4.28, "ionisation_energy_hse06_eV": 5.22, "electron_affinity_hse06_eV": 4.14, "gap_at_face_eV": 0.82, "tensile_surface_stress_averaged_over_directions_N_per_m": -0.1, "outer_atoms_move_out_from_slab_middle_A": {"S": -0.24}}, "structure": {"cell": {"a": 14.218, "b": 7.952, "c": 7.044, "beta": 106.02}, "sites": [["Tl", "8f", 0.1181, 0.1061, 0.015], ["Sn", "8f", 0.1202, 0.369, 0.4569], ["S", "4e", 0, 0.5877, 0.25], ["S", "8f", 0.2262, 0.4186, 0.1874]], "relaxed_in": "r²SCAN+rVV10", "starting_structure": "a calculated one from the Materials Project", "slab": {"atoms": 42, "thickness_A": 20.5, "surface_cell": {"a": 7.04, "b": 7.95, "gamma": 90.0}}}, "ground_state": {"method": "r²SCAN+rVV10", "program": "dft", "energy_above_hull_meV_per_atom": 0, "magnetic_order": "none"}, "notes_on_the_results": {"notes": ["The values leave out spin–orbit coupling, which takes the crystal's gap from 0.82 to 0.75 eV, and can move both band edges.", "Another cut of this face gives 0.4 J/m²."]}, "run_times": {"this_property": ["The learned potential PET-OMat, first guess at the structure, which DFT may not use (14 atoms): 9 s on 4 vCPUs (AMD EPYC).", "The learned potential PET-OMat, screening and relaxations of candidate slabs, 3 runs (at most 128 atoms): from 75 s (1 face) to 9.9 min (15 faces) on 16 vCPUs (AMD EPYC), summing to 13 min.", "r²SCAN+rVV10 relaxation in a fixed cell, 8 runs (cell with vacuum): from 16 s (28 atoms, 9 k-points, 8 steps) to 88 s (42 atoms, 12 k-points, 7 steps) on 16 vCPUs, summing to 6.8 min.", "r²SCAN+rVV10 single point, 15 runs: from 5 s (14 atoms, 80 k-points) to 49 s (42 atoms, 16 k-points, cell with vacuum) on 16 vCPUs, summing to 4.8 min.", "r²SCAN+rVV10 single point with band energies, 4 runs (42 atoms, cell with vacuum): from 29 s (16 k-points, bands at 16 k-points) to 89 s (16 k-points, bands at 20 k-points) on 16 vCPUs, summing to 3.9 min.", "r²SCAN+rVV10 single point with band energies, 2 runs (14 atoms, bands at 1 k-point): 16 s (48 k-points) and 32 s (50 k-points) on 4 vCPUs (Intel Xeon).", "HSE06 single point with band energies (14 atoms, 48 k-points, bands at 2 k-points): 50 s on 16 vCPUs (Intel Xeon).", "HSE06 single point, 4 runs (28 atoms, cell with vacuum): from 46 s (6 k-points) to 2.2 min (9 k-points) on 16 vCPUs, summing to 6.4 min.", "Together these used 9.5 vCPU-hours.", "These runs were for 4 cuts of its faces together."]}}